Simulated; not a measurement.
{"subject": "a clean grain boundary", "material": "Rh (fcc)", "boundary": "Σ75 (7-51)[11-2] symmetric tilt boundary", "method": "Plane-wave PAW DFT in our DFT code, at 0 K, without vibrations or spin–orbit coupling. The cell is a periodic bicrystal of 54 atoms, with two equivalent boundaries about 12 Å apart. r²SCAN relaxed its atoms (to 0.01 eV/Å, from a shaken start in place of the program's test for saddles) and its third vector, with the other two held at r²SCAN's bulk lattice. The boundary's energy is the bicrystal's excess over the perfect crystal, on the same k-points in the plane. The work of separation is the energy to part one boundary into two faces in the same repeat, so it has no plastic work and no larger reconstruction. The faces are as the cut leaves them, and may keep part of the boundary. r²SCAN relaxed the faces on a coarser mesh, and their energy is on the bicrystal's. The values in PBEsol and RPBE are single points on r²SCAN's structures, scaled evenly to each method's own bulk volume. The bicrystal's mesh has 110 k-points, a Gaussian smearing of 0.15 eV is extrapolated to none, and the smooth cutoff's middle is 450 eV in r²SCAN, 450 eV in PBEsol and 450 eV in RPBE. The search for lower electronic states was on for these energies.", "search": "Potentials only proposed the structures. 8,702 trials, many with annealing, varied the grains' slide and the boundary's number of atoms, in repeats of up to 2 coincidence cells. Most ran on the learned potential NEP89, and the learned potential PET-MAD ranked the best. The first two searches, which were independent, did not end on the same energy. r²SCAN relaxed 4 candidates, and this is the lowest that ended soundly, or the simplest within 0.003 J/m² plus 0.7% of it. The cut is the weakest that the potential found among 42 flat and wavy ones, with the two weakest compared in r²SCAN.", "lab_check": "This sort missed its lab check, of clean boundaries in metals. The median of three of our higher-energy boundaries stood for a polycrystal. The energies were measured hot, and ours are at 0 K. Works of separation are unchecked.", "our_tests": "These are of samples from all our crystals. Of 62 boundaries searched again, about three times as long and from other seeds, 4 fell by 3 to 5% in energy and no other by over 1%. In 30, grains 1.7 times as thick changed the energy by 1.3% on average (at most 6.5%), and the excess volume by 0.03 Å (10% of its mean). Relaxing 13 again, with no symmetry and the program's own tolerances and test for saddles, left 12 within 0.5%, while one grain of the other transformed. On six, VASP's r²SCAN was within 3% of our DFT code's in the work of separation, and in the energy within 4%, or 0.003 J/m² for a twin of 0.02.", "geometry": {"relation": "The upper grain is the lower one turned by 180° about the boundary's normal.", "disorientation_deg": 23.1, "lower_grain's_directions": {"x": "[11-2]", "y": "[354]"}, "r²SCAN_lattice_constants_A": [3.801, 3.801, 3.801], "in_series": ["symmetric tilt about [11-2], at 23.1° (the tilt angle, which is 0° on (1-10))"]}, "boundary_energy_J_m2": {"r²SCAN": 1.392, "PBEsol": 1.507, "RPBE": 1.237}, "work_of_separation_J_m2": {"r²SCAN": 4.09, "PBEsol": 4.48, "RPBE": 3.24}, "agreement": "The methods agree on the sign of the boundary's energy, and span 19% of r²SCAN's value. The methods agree on the sign of the work of separation, and span 30% of r²SCAN's value.", "r²SCAN_form": {"about": "A bond joins atoms within 3.24 Å. An atom is disturbed if its nearest shells, of twelve or more atoms, lie, as a root mean square, over a tenth of the shortest bond from their places in either grain. A hole's radius is the distance from its middle to the nearest nucleus. Counts are for one boundary.", "excess_volume_A3_per_A2": 0.27, "repeat_in_coincidence_cells": 1, "repeat's_area_A2": 31.3, "the_boundary's_plane_is": "a mirror", "disturbed_atoms_per_nm2": 35.2, "net_bonds_missing_per_nm2": 12.8, "bonds_cut_in_separation_per_nm2": 51.2, "shortest_distances_A": {"bicrystal": {"Rh–Rh": 2.47}, "bulk": {"Rh–Rh": 2.69}}, "roomiest_hole's_radius_A": {"bicrystal": 2.01, "bulk": 1.9}}, "r²SCAN_sites": {"about": "The 12 most disturbed of the boundary's unlike sites, and then the bulk's.", "columns": ["element", "height_over_the_boundary_A", "in_each_repeat", "bonds", "shortest_bond_A", "mean_bond_A", "voronoi_volume_A3", "bader_charge_e"], "rows": [["Rh", 0.0, 1, 10, 2.52, 2.61, 13.7, -0.02], ["Rh", 0.0, 1, 12, 2.6, 2.85, 16.2, 0.0], ["Rh", 0.0, 1, 12, 2.69, 2.73, 14.4, 0.01], ["Rh", 1.23, 2, 11, 2.47, 2.65, 13.6, -0.02], ["Rh", 1.68, 2, 11, 2.59, 2.75, 15.3, 0.0], ["Rh", 2.49, 2, 11, 2.52, 2.65, 13.7, -0.01], ["Rh", 1.39, 2, 12, 2.6, 2.71, 14.0, 0.01], ["Rh", 3.07, 2, 12, 2.59, 2.74, 14.4, 0.01], ["Rh", 3.76, 2, 12, 2.57, 2.69, 13.6, -0.01], ["Rh", 2.75, 2, 12, 2.59, 2.7, 13.8, 0.01], ["Rh", 4.42, 2, 12, 2.61, 2.7, 13.9, 0.01], ["Rh", 5.06, 2, 12, 2.62, 2.69, 13.7, 0.0], ["Rh", "bulk", null, 12, 2.69, 2.69, 13.7, 0.0]]}, "r²SCAN_other_forms": [{"repeat_in_coincidence_cells": 1, "boundary_energy_J_m2": 1.428, "excess_volume_A3_per_A2": 0.3}, {"repeat_in_coincidence_cells": 1, "boundary_energy_J_m2": 1.441, "excess_volume_A3_per_A2": 0.3}], "r²SCAN_structure": {"about": "The relaxed bicrystal, in Cartesian Å. One boundary lies at z = 12.11, and the other at about 0.", "cell": [[4.655, 0.0, 0.0], [-2.327, 6.719, 0.0], [0.0, 0.0, 24.23]], "atoms": ["Rh -0.40 5.57 0.00", "Rh 3.50 1.05 0.00", "Rh 0.57 3.16 0.00", "Rh 1.91 5.43 1.23", "Rh 1.16 0.92 1.39", "Rh 2.79 3.03 1.68", "Rh -0.42 5.20 2.49", "Rh 3.49 0.67 2.75", "Rh 0.43 2.82 3.07", "Rh 1.91 4.93 3.76", "Rh 1.16 0.40 4.08", "Rh 2.75 2.55 4.42", "Rh -0.41 4.68 5.06", "Rh 3.49 0.13 5.39", "Rh 0.41 2.29 5.75", "Rh 1.91 4.43 6.37", "Rh -1.17 6.58 6.72", "Rh 2.74 2.04 7.06", "Rh -0.42 4.17 7.70", "Rh 1.16 6.32 8.04", "Rh 0.41 1.79 8.35", "Rh 1.90 3.90 9.05", "Rh -1.16 6.05 9.36", "Rh 2.75 1.52 9.63", "Rh -0.47 3.69 10.44", "Rh 1.17 5.80 10.73", "Rh 0.42 1.29 10.88", "Rh 2.73 1.15 12.11", "Rh -1.17 5.66 12.11", "Rh 1.76 3.56 12.11", "Rh 0.42 1.29 13.35", "Rh 1.17 5.80 13.50", "Rh -0.47 3.69 13.79", "Rh 2.75 1.52 14.60", "Rh -1.16 6.05 14.87", "Rh 1.90 3.90 15.18", "Rh 0.41 1.79 15.88", "Rh 1.16 6.32 16.19", "Rh -0.42 4.17 16.53", "Rh 2.74 2.04 17.17", "Rh -1.17 6.58 17.51", "Rh 1.91 4.43 17.86", "Rh 0.41 2.29 18.48", "Rh 3.49 0.13 18.84", "Rh -0.41 4.68 19.17", "Rh 2.75 2.55 19.81", "Rh 1.16 0.40 20.15", "Rh 1.91 4.93 20.47", "Rh 0.43 2.82 21.16", "Rh 3.49 0.67 21.48", "Rh -0.42 5.20 21.74", "Rh 2.79 3.03 22.55", "Rh 1.16 0.92 22.84", "Rh 1.91 5.43 23.00"]}, "notes_on_the_results": {"doubts": ["In r²SCAN the cleaved cell is spin-polarised."]}, "run_times": ["search for the boundary's low forms, on the learned potential NEP89 (in LAMMPS) and the learned potential PET-MAD, 4 runs: 817 to 1,176 s each on 16 vCPUs (AMD EPYC).", "r²SCAN relaxation of the bulk, in our DFT code (1 atoms): 15 s on 16 vCPUs (AMD EPYC).", "r²SCAN relaxation of one form of the boundary, with single points of it and of the perfect crystal, in our DFT code, 4 runs (52 to 58 atoms): 133 to 204 s each on 16 vCPUs (AMD EPYC).", "r²SCAN single points of the bicrystal and the perfect crystal, in our DFT code, 3 runs (52 to 58 atoms): 493 to 559 s each on 16 vCPUs (AMD EPYC).", "search for the weakest cut, on the learned potential PET-MAD (54 atoms): 59 s on 16 vCPUs (Intel Xeon).", "r²SCAN relaxation and single point of the cleaved cell, in our DFT code, 2 runs (54 atoms): 1,629 to 2,160 s each on 16 vCPUs (AMD EPYC).", "PBEsol relaxation of the bulk, in our DFT code (1 atoms): 12 s on 16 vCPUs (AMD EPYC).", "PBEsol single points of the bicrystal and the perfect crystal, in our DFT code (54 atoms): 247 s on 16 vCPUs (AMD EPYC).", "PBEsol single point of the cleaved cell, in our DFT code (54 atoms): 289 s on 16 vCPUs (AMD EPYC).", "RPBE relaxation of the bulk, in our DFT code (1 atoms): 13 s on 16 vCPUs (AMD EPYC).", "RPBE single points of the bicrystal and the perfect crystal, in our DFT code (54 atoms): 195 s on 16 vCPUs (AMD EPYC).", "RPBE single point of the cleaved cell, in our DFT code (54 atoms): 269 s on 16 vCPUs (AMD EPYC)."]}